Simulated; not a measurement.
{"formula": "Ra3Rh2H12", "space_group": "P-3m1", "property": "relaxed structure and formation energy", "method": {"name": "r²SCAN", "program": "dft", "known_error": "On compounds other than oxides and halides in our tests, it missed measured formation enthalpies by 0.06 eV per atom and volumes by 1.6% on average."}, "notes": ["A learned potential took the relaxation's first steps, and DFT finished it. No distortion of lower symmetry was looked for, except any that an order of spins or orbitals brings, so the crystal may be unstable against one.", "The values with spin–orbit coupling rest on a further run, with no atom moved. All the others leave it out.", "The hull is built from a list of measured and predicted phases of these elements, in the same method. Most of those were relaxed by a learned potential and then loosely by DFT, which in a few left the potential's cell as it was.", "In our tests the cohesive energies of 22 transition metals missed by 0.4 eV per atom on average, and a compound carries its elements' errors in proportion.", "The formation energy leaves out zero-point energy, which matters with so much hydrogen.", "A label such as Ra1 counts that element's sites, in the structure's order.", "The formation energy is relative to bcc Ra, fcc Rh and H₂ molecules.", "Our list of phases has no other structure of this formula, so none was compared.", "Nearly all the compounds of Ra from which the hull is built are copies of like elements' compounds, so a missing competing phase is likelier than usual.", "Radium has no stable isotope, so this crystal is radioactive.", "The gap in r²SCAN is typically 20 to 30% too narrow, by our tests."], "structure": {"cell": {"a": 5.624, "c": 9.066}, "sites": [["Ra", "1a", 0, 0, 0], ["Ra", "2d", "1/3", "2/3", 0.3591], ["Rh", "2d", "1/3", "2/3", 0.7616], ["H", "6i", 0.1907, 0.8093, 0.6574], ["H", "6i", 0.4681, 0.5319, 0.8706]], "relaxed_in": "r²SCAN", "before_relaxation": {"source": "a guess, made by putting other elements into another crystal's structure, with its cell estimated from like compounds, by learned potentials and a fit to DFT's volumes", "space_group": "P-3m1", "cell": {"a": 5.735, "c": 8.775}, "sites": [["Ra", "1a", 0, 0, 0], ["Ra", "2d", "1/3", "2/3", 0.3448], ["Rh", "2d", "1/3", "2/3", 0.7645], ["H", "6i", 0.193, 0.807, 0.6564], ["H", "6i", 0.4615, 0.5385, 0.8819]]}}, "values": {"formation_energy_eV_per_atom": -0.555, "energy_above_hull_meV_per_atom": 0, "cohesive_energy_eV_per_atom": 3.1, "band_gap_eV": 3.25, "gap_is_direct": false, "least_direct_gap_eV": 3.35, "density_g_per_cm3": 5.99, "volume_Å3_per_atom": 14.61, "magnetic_order": "none", "formation_energy_with_spin_orbit_eV_per_atom": -0.556, "band_gap_with_spin_orbit_eV": 3.2, "least_direct_gap_with_spin_orbit_eV": 3.23, "dimensions_of_bonding": 3, "is_polar": false, "nearest_neighbours_Å": {"Rh–H": 1.64, "Ra–H": 2.83}, "neighbours": {"Ra1": "18 H (12 at 3.06 and 6 at 3.62 Å)", "Ra2": "12 H (6 at 2.83, 3 at 2.84 and 3 at 3.04 Å) [distorted RaH₁₂ cuboctahedron]", "Rh": "6 H (3 at 1.64 and 3 at 1.68 Å) [RhH₆ octahedron]", "H1": "1 Rh at 1.68 Å and 4 Ra (2 at 2.83, 1 at 3.04 and 1 at 3.62 Å)", "H2": "1 Rh at 1.64 Å and 3 Ra (1 at 2.84 and 2 at 3.06 Å)"}, "shortest_distances_of_other_pairs_Å": {"Ra–Rh": 3.43}, "lowest_mixture_of_other_formulas": [{"formula": "Ra2RhH6", "space_group": "Fm-3m", "share_of_atoms": 0.706, "formation_energy_eV_per_atom": -0.575, "structure_is_by_analogy": true}, {"formula": "RaRh2H7", "space_group": "Cmmm", "share_of_atoms": 0.196, "formation_energy_eV_per_atom": -0.32, "structure_is_by_analogy": true}, {"formula": "H2", "share_of_atoms": 0.098}], "energy_above_that_mixture_meV_per_atom": -86}, "notes_on_the_results": {"notes": ["Through its 18 H, Ra1 shares faces with 6 Ra and 6 Rh, edges with 6 Ra, and corners with 6 Ra. Through its 12 H, Ra2 shares faces with 6 Ra and 4 Rh, and corners with 9 Ra. Through its 6 H, Rh shares faces with 7 Ra.", "The relaxed crystal is itself among the listed phases, one built by analogy with a form of Ba₃Ir₂H₁₂.", "No moments survive from a start with parallel spins.", "The band gap is indirect, from L to K. The least direct gap lies at K."]}, "run_times": {"relaxation_and_ground_state": ["The learned potential PET-MAD, first guess at the structure, which DFT may not use (17 atoms): 7 s on 4 vCPUs (AMD EPYC).", "r²SCAN single point, 3 runs (17 atoms): from 9 s (36 k-points) to 38 s (196 k-points) on 4 vCPUs (Intel Xeon), summing to 77 s.", "r²SCAN relaxation, 2 runs (17 atoms, 48 k-points): 25 s (2 steps) and 82 s (9 steps) on 4 vCPUs (Intel Xeon).", "r²SCAN single point with band energies, 2 runs (17 atoms, 48 k-points): 15 s (bands at 16 k-points) and 22 s (bands at 40 k-points) on 4 vCPUs (Intel Xeon).", "r²SCAN+SOC single point with band energies (17 atoms, 36 k-points, bands at 10 k-points): 31 s on 16 vCPUs (Intel Xeon).", "Together these used 23 vCPU-minutes."]}}